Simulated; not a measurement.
{"formula": "AgCo2F12", "space_group": "P-1", "property": "band gap and magnetic moments under pressure", "method": {"name": "r²SCAN+U+rVV10 (U = 2.3 eV on Co), from cells of slightly less and more volume with the shape and atoms relaxed, at 0 K", "program": "dft", "known_error": "In our tests of r²SCAN on nine mostly stiff crystals without moments, the gap's dE/d ln V was on average 1.0 eV from the measured one and its dE/dP 7 meV per GPa, though a soft crystal's error per GPa can be many times that, and those tests say nothing of a magnet's slopes."}, "notes": ["Its molecules, chains or layers are only weakly bound to one another, so the modulus, and any slope per GPa, is rough.", "The remaining notes are on the crystal's structure and ground state.", "r²SCAN+U+rVV10 can choose the wrong magnetic order, or give one to a crystal that really has none."], "caution": "Some of these results are doubtful; see the notes after them.", "values": {"gap_slope_with_pressure_meV_per_GPa": 6.1, "gap_slope_with_log_volume_eV": -0.17, "least_direct_gap_slope_with_log_volume_eV": -0.68, "log_moment_slope_with_log_volume": -0.04, "hydrostatic_bulk_modulus_GPa": 28.5}, "structure": {"cell": {"a": 4.77, "b": 5.219, "c": 8.527, "alpha": 75.63, "beta": 89.27, "gamma": 62.56}, "sites": [["Ag", "1a", 0, 0, 0], ["Co", "2i", 0.2184, 0.5237, 0.7142], ["F", "2i", 0.1845, 0.2503, 0.2796], ["F", "2i", 0.1989, 0.2536, 0.9435], ["F", "2i", 0.1975, 0.261, 0.6302], ["F", "2i", 0.28, 0.741, 0.8748], ["F", "2i", 0.2974, 0.7469, 0.5526], ["F", "2i", 0.3514, 0.7173, 0.2037]], "relaxed_in": "r²SCAN+U+rVV10 (U = 2.3 eV on Co)", "starting_structure": "a guess, made by putting other elements into another crystal's structure, and relaxing or resizing it with learned potentials"}, "ground_state": {"method": "r²SCAN+U+rVV10", "program": "dft", "energy_above_hull_meV_per_atom": 49, "band_gap_eV": 0.78, "magnetic_order": "ferrimagnetic", "kind_of_order_is_decided_in_this_method": false}, "notes_on_the_results": {"notes": ["With 2% less and more volume (steps of 0.02 in ln V), and the shape and atoms relaxed, in the same magnetic order, the pressure changes by +0.62 and −0.52 GPa, which is a bulk modulus of 28.5 GPa. Each 1% of volume changes a by 0.37%, b by 0.27% and c by 0.44%, and the angles too.", "The r²SCAN+U+rVV10 gap changes by +4 meV when squeezed and by −3 meV when stretched, so dE/d ln V is −0.17 eV and dE/dP is 6.1 meV per GPa.", "The least direct gap changes by +14 meV when squeezed and by −13 meV when stretched, so its dE/d ln V is −0.68 eV and its dE/dP is 23.9 meV per GPa.", "The integral of the spin density's size, which is 0.69 μB per atom, changes by +0.07% when squeezed and by −0.08% when stretched, so d ln m/d ln V is −0.04. The net moment doesn't change.", "A slope of under 1 eV in the volume is within the method's error, so even its sign is unsure.", "The remaining notes are on the crystal's structure and ground state.", "The magnetic order is undecided, since the lowest states are too close to rank with confidence.", "The gap depends on the order: in r²SCAN+U+rVV10 and on the same k-points, another state, with opposed spins and no net moment, has a gap that is 0.07 eV wider.", "The crystal has moments on Ag, which has no U, and in our tests on such compounds the gap in r²SCAN+U+rVV10 was typically a third of HSE06's."]}, "run_times": {"this_property": ["r²SCAN+U+rVV10 relaxation in a fixed cell, 11 runs (15 atoms, 224 k-points, spin-polarised): from 26 s (1 step) to 81 s (6 steps) on 16 vCPUs (AMD EPYC), summing to 10 min.", "r²SCAN+U+rVV10 single point with band energies, 3 runs (15 atoms, 224 k-points, bands at 90 k-points, spin-polarised): 21 to 29 s each on 16 vCPUs (AMD EPYC), summing to 75 s.", "Together these used 3.1 vCPU-hours."]}}